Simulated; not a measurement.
{"formula": "Cs2SrPa2S7", "space_group": "I4/mmm", "property": "relaxed structure and formation energy", "method": {"name": "r²SCAN+rVV10", "program": "dft", "known_error": "On compounds of Pa to Cm in our tests, with or without rVV10, it missed over 50 measured formation enthalpies by 0.07 to 0.08 eV per atom and 147 volumes by 2.2% on average. Its competing phases and elements may have used any of our builds. Put on one zero, their energies agreed within 0.13 meV per atom in nine of ten, but about one magnetic run in fifty ended in another state."}, "notes": ["A learned potential took the relaxation's first steps, and DFT finished it. No distortion of lower symmetry was looked for, except any that an order of spins or orbitals brings, so the crystal may be unstable against one.", "The values with spin–orbit coupling rest on a further run, with no atom moved. All the others leave it out. With Pa to Cm we haven't tested the coupling's effect on the formation energy against measurement, and it can differ much between functionals and between programs.", "The hull is built from a list of measured and predicted phases of these elements, in the same method. Most of those were relaxed by a learned potential and then loosely by DFT, which in a few left the potential's cell as it was.", "In our tests the cohesive energies of Th to Cm missed by up to 1 eV per atom.", "A label such as S1 counts that element's sites, in the structure's order.", "Our list of phases has no other structure of this formula, so none was compared.", "Few compounds of Pa have been made, so a missing competing phase is likelier than usual.", "Protactinium has no stable isotope, so this crystal is radioactive.", "The gap in r²SCAN+rVV10 is typically 20 to 30% too narrow, by our tests.", "With spin–orbit coupling a gap in r²SCAN+rVV10 is usually too narrow, so it needn't be nearer the real one than the gap without."], "values": {"formation_energy_eV_per_atom": -1.87, "energy_above_hull_meV_per_atom": 84, "cohesive_energy_eV_per_atom": 5.1, "band_gap_eV": 1.61, "gap_is_direct": false, "least_direct_gap_eV": 1.68, "density_g_per_cm3": 4.59, "volume_Å3_per_atom": 31.37, "magnetic_order": "none", "formation_energy_with_spin_orbit_eV_per_atom": -1.88, "band_gap_with_spin_orbit_eV": 1.41, "least_direct_gap_with_spin_orbit_eV": 1.41, "dimensions_of_bonding": 3, "is_polar": false, "nearest_neighbours_Å": {"Pa–S": 2.49, "Sr–S": 3.45, "Cs–S": 3.52}, "neighbours": {"Cs": "9 S (1 at 3.52, 4 at 3.71 and 4 at 3.85 Å)", "Sr": "12 S (8 at 3.45 and 4 at 3.71 Å) [SrS₁₂ cuboctahedron]", "Pa": "6 S (1 at 2.49, 1 at 2.60 and 4 at 2.65 Å) [PaS₆ octahedron, angles 82 to 98°]", "S1": "2 Pa at 2.60 Å (180° apart) and 4 Sr at 3.71 Å", "S2": "1 Pa at 2.49 Å and 5 Cs (1 at 3.52 and 4 at 3.71 Å)", "S3": "2 Pa at 2.65 Å (164° apart), 2 Sr at 3.45 Å and 2 Cs at 3.85 Å"}, "lowest_mixture_of_other_formulas": [{"formula": "CsPaS3", "space_group": "Pm-3m", "share_of_atoms": 0.833, "formation_energy_eV_per_atom": -1.846, "structure_is_from": "Alexandria"}, {"formula": "SrS", "space_group": "Fm-3m", "share_of_atoms": 0.167, "formation_energy_eV_per_atom": -2.489, "structure_is_from": "the Materials Project"}], "energy_above_that_mixture_meV_per_atom": 84}, "structure": {"cell": {"a": 5.247, "c": 27.353}, "sites": [["Cs", "4e", 0, 0, 0.1853], ["Sr", "2a", 0, 0, 0], ["Pa", "4e", 0, 0, 0.4049], ["S", "2b", 0, 0, 0.5], ["S", "4e", 0, 0, 0.314], ["S", "8g", 0, 0.5, 0.082]], "relaxed_in": "r²SCAN+rVV10", "before_relaxation": {"source": "a calculated one from the Alexandria database", "space_group": "I4/mmm", "cell": {"a": 5.283, "c": 27.861}, "sites": [["Cs", "4e", 0, 0, 0.1863], ["Sr", "2a", 0, 0, 0], ["Pa", "4e", 0, 0, 0.4063], ["S", "2b", 0, 0, 0.5], ["S", "4e", 0, 0, 0.3165], ["S", "8g", 0, 0.5, 0.0814]]}}, "notes_on_the_results": {"notes": ["Through its 12 S, Sr shares faces with 4 Sr and 8 Pa, and corners with 4 Sr. Through its 6 S, Pa shares faces with 4 Sr, and corners with 5 Pa (Pa–S–Pa 164 to 180°). That count leaves out Cs.", "The formation energy is relative to bcc Cs, fcc Sr (ferromagnetic in r²SCAN+rVV10, unlike the real metal; the moments lower that metal by about 8 meV per Sr atom), tetragonal Pa and orthorhombic S₈.", "No moments survive from a start with parallel spins.", "The band gap is indirect, from the zone-boundary point k = (0.5, 0.5, 0) to Γ. The least direct gap lies at the zone-boundary point k = (0.5, 0.5, 0). Here k is in the reciprocal axes of the conventional cell."]}, "run_times": {"relaxation_and_ground_state": ["The learned potential PET-MAD, first guess at the structure, which DFT may not use (12 atoms): 10 s on 4 vCPUs (Intel Xeon).", "r²SCAN+rVV10 single point, 2 runs (12 atoms, 25 k-points): 7 s and 13 s (spin-polarised) on 4 vCPUs (Intel Xeon).", "r²SCAN+rVV10 relaxation (12 atoms, 25 k-points, 7 steps): 29 s on 4 vCPUs (Intel Xeon).", "r²SCAN+rVV10 relaxation (12 atoms, 100 k-points, 2 steps): 9 s on 16 vCPUs (Intel Xeon).", "r²SCAN+rVV10 single point with band energies, 2 runs (12 atoms, 25 k-points): 17 s (bands at 10 k-points) and 25 s (bands at 29 k-points) on 4 vCPUs (Intel Xeon).", "r²SCAN+rVV10+SOC single point with band energies, 2 runs (12 atoms, 25 k-points): 9 s (bands at 7 k-points) and 17 s (with a search for the band edges over many further k-points) on 16 vCPUs (Intel Xeon).", "Together these used 16 vCPU-minutes."]}}